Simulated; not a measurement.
{"title": "A matched pair for the selective deposition of Mo: MoO₂Cl₂, with aniline as the inhibitor, on Cl-terminated Si and on HfO₂", "precursor": "MoO₂Cl₂ [dichlorodioxomolybdenum]", "inhibitor": "aniline", "co-reactant": "H₂ [hydrogen]", "series": ["Selective deposition: MoO₂Cl₂ [dichlorodioxomolybdenum], after aniline, on two surfaces. The first is each member in turn, and the second is amorphous HfO₂ with 6.7 OH per nm²"], "method": "Plane-wave PAW DFT, on periodic slabs. Learned potentials quenched any glass and proposed the poses and paths, and r²SCAN+rVV10 refined the lowest, so it gives the structures, bond lengths and charges. The other functionals' energies are single points on those structures, with hybrids only where the slab has a gap. A lower pose or path may exist, and only a few sorts of first reaction were searched. On a layer those were up to three sorts at what is left of the surface, and one attack on the inhibitor.", "known_errors": "Such calculations failed our test of whether they predict a measured selectivity. A kinetic rule, which we fixed beforehand, turned their energies into a call of growth on one surface, on the other, or with no selectivity. It was right for 22 of 50 published cases (44%), where always saying “no selectivity” is right for 25. Of the 25 selective cases it got 6 and had 3 backwards, and it called 9 of the other 25 selective. Where all the functionals agreed it was right for 19 of 38. On 24 further cases it got 11, as does that same guess. This tests the slabs, the energies and that rule together, and says nothing of any one energy's accuracy. The simpler comparisons of rates that are given here weren't tested themselves, and neither they nor the methods' agreement should be read as a forecast of whether or where a film grows. Each surface is one small, ideal patch, which is taken to stay as it is. A rate is that of the most reactive site that was found, however scarce, so a face with few such sites can seem as reactive as one with many. Steps, grain boundaries, dirt, later reactions, the precursor's decomposition in the gas and the growth of nuclei are left out, so a ratio of first steps' rates isn't a film's selectivity. This method's transition states missed our check against measurements: r²SCAN+rVV10 put 18 of 19, mostly of small molecules on silicon and metals, lower against the gas than experiments do, and was off by 0.38 eV on average (76% of their mean size, or 3.7 decades in a rate at 250 °C), and rev-vdW-DF2 by 0.30 eV (59%). A second check judged r²SCAN+rVV10's mean errors by pass marks that we fixed beforehand. Its measurements are mostly of small molecules, and its desorptions mostly of weakly bound ones, near 200 K. The 55 free-energy barriers to desorption from metals were 22% off, mostly too high, which passes, but is no better than guessing one value for all (rev-vdW-DF2 was 30% off, mostly too low, and misses). Without Au and Ag r²SCAN+rVV10's error is 32%, which would miss. The 31 on bare oxides and graphite were 18% off, which passes (rev-vdW-DF2 was 29% off, and misses). The 20 prefactors of desorption were 1.5 decades off, mostly too high, which only just passes, but is no better than guessing one value for all. The 16 free-energy barriers to a first reaction on metals were 26% off, mostly too low, which misses (rev-vdW-DF2 was 26% off, mostly too low, and misses). The 14 free-energy barriers to a layer's decomposition on metals were 51% off, mostly too high, which misses, and is no better than guessing one value for all (rev-vdW-DF2 was 50% off, and misses). The worst was four times too high, in a perfect layer that left its fragments no free site, and 3 more layers gave no value. The 10 chances that a precursor reacts at a collision were 4.2 decades off, too high in 8, which misses, and is no better than guessing one value for all (rev-vdW-DF2 was 4.0 decades off, too high in 8, and misses). About half of those references are our estimates from the dose that saturates a face, whereas the calculation is for its best site. The 12 chances that H₂ or CH₄ reacts at a collision with a metal were 1.6 decades off, too high in 12, which passes (rev-vdW-DF2 was 1.0 decades off, too high in 10, and passes). The 43 full layers' densities were 27% off, which misses. On metals the outcome was right for 42 of 43 molecules that react on heating, and 18 of 27 that leave whole, which misses. Another 5 of its slowest cases hadn't ended. No rate was checked for a precursor of Mo, Ru or Hf, on a native oxide, or for any precursor on a layer.", "definitions": "Energies are electronic ones, in eV, with no zero-point term. A binding energy, a top and a reaction energy count from the surface and the molecule apart, and are negative where they lie lower. A reaction's top is its highest saddle, or what stands in for one, and its products may lie higher still. Its barrier is that top above the whole molecule's bound state, as it's given. No barrier was searched between that state and the gas or a path's start, so the desorption barrier is taken as the binding's size. A reaction's values are those of the site where its path was followed, and its product may lie lower at another. A table of the fastest reaction's rates takes each method's own fastest at each temperature. But on a layer each reaction's way in from the gas was followed too, and gives the top where it's the harder step. A layer's loss counts from the intact layer, with any co-reactant apart. It's that of one of the better-held molecules, so a weaker one may go sooner, and the last ones later. A method that has no value for it is given r²SCAN+rVV10's in the fates. Those and the uptakes are a freshly dosed layer's, before any co-reactant. A star marks what is bound to the surface, and ·H a molecule or ligand that has taken up a hydrogen.", "rates": {"about": "Rates are by transition-state theory, from each named method's energies on r²SCAN+rVV10's structures, with a value for each temperature. The spread is the range of the methods' logarithms. rev-vdW-DF2 and optB88-vdW are close kin, so their agreement shows little. Gases are ideal, with their translation, rigid rotation, symmetry number and spin. Calculated vibrations are r²SCAN+rVV10's harmonic ones, of the whole molecule and of the surface's light atoms that it engages. A small imaginary one counts as real, and any under 50 cm⁻¹ is raised to that. Vibrations from the clean face are r²SCAN+rVV10's harmonic ones for the same sort of state without the inhibitor, so they leave out any entropy that crowding takes. Estimated vibrations come from a rule of ours, which turns a gas's rigid motions into soft vibrations and is fitted to calculated ones, so their prefactors are only typical ones. On 919 calculated states, most of them outside that fit, it misses the free energy's thermal part by 12% on average (about 13-fold in a rate at 280 °C), and by far more with bulky ligands, so it's shifted to match a like calculated state where there is one. Every site is taken to cover 0.2 nm², to match the calculated one, to ignore its neighbours and to trap each molecule that strikes it while it's empty. Desorption follows from that by detailed balance. “At once” marks a constant over kT/h, about 10¹³ s⁻¹, where this theory fails and no spread is given. A reaction's rate is how fast an unreacted site is converted for good, if that were its only reaction. A product can fall back until its by-product leaves, or until a further step uses it up, which is assumed to take a second. Only the time that a site spends unreacted is counted, so a rate can exceed that step's. A layer's group that leaves as a molecule counts as lost only once it's in the gas. The rate includes the wait for a molecule, so it can't exceed the collisions, and methods that all reach that limit may still differ on the barrier. Tunnelling, other conformers and a weakly bound molecule's free gliding are left out, so the spread isn't the whole error. These are single steps on an ideal face, and not rates of growth.", "celsius": [250, 400, 550], "pressures_Pa": {"precursor": 10, "inhibitor": 100, "co-reactant": 100}}, "surfaces": {"Cl-terminated Si": {"is": "Si(100)-(2×1), with one Cl on each dimer atom", "slab's_band_edges_from_the_vacuum_eV": {"r²SCAN+rVV10": {"highest_filled": -6.22, "lowest_empty": -4.71}, "HSE06-D3(BJ)": {"highest_filled": -6.55, "lowest_empty": -4.6}}}, "HfO₂": {"is": "amorphous HfO₂ with 6.7 OH per nm²", "note": "This is one patch of 1.2 nm² of one glass, whose sites differ from each other and from other patches'.", "slab's_band_edges_from_the_vacuum_eV": {"r²SCAN+rVV10": {"highest_filled": -5.69, "lowest_empty": -1.4}, "HSE06-D3(BJ)": {"highest_filled": -6.39, "lowest_empty": -1.07}}}}, "precursor_on_the_clean_surfaces": {"Cl-terminated Si": {"cell": "1.18 nm², 80 atoms before the gas, 2×2 k-points and 540 eV", "whole_molecule": {"held_by": "no bond or hydrogen bond, going by distances", "shortest_distances_Å": {"its Mo to the face's Cl": 3.65}, "binding_energy_eV": {"r²SCAN+rVV10": -0.31, "rev-vdW-DF2": -0.26, "optB88-vdW": -0.39, "HSE06-D3(BJ)": -0.41, "ωB97M-V": -0.34, "spread": "0.15 eV (48%)"}, "vibrations": "calculated", "desorption": {"log10_rate_constant_per_second": {"r²SCAN+rVV10": ["at once", "at once", "at once"], "rev-vdW-DF2": ["at once", "at once", "at once"], "optB88-vdW": ["at once", "at once", "at once"], "HSE06-D3(BJ)": ["at once", "at once", "at once"], "ωB97M-V": ["at once", "at once", "at once"]}}}, "fastest_reaction_by_r²SCAN+rVV10_at_400_C": {"equation": "MoO₂Cl₂ → MoO₂Cl₂(Cl)*, with what it took from the face in brackets", "doubts": ["Some of these results are doubtful; see the notes after them."], "sort": "a reaction in which the face's Si–Cl bond parts", "lengths_at_its_top_Å": {"Si–Cl, parting": 2.26, "O–Si, forming": 1.85}, "barrier_eV": {"r²SCAN+rVV10": 0.44, "rev-vdW-DF2": 0.48, "optB88-vdW": 0.46, "HSE06-D3(BJ)": 0.53, "spread": "0.09 eV (20%)"}, "reaction_energy_eV": {"r²SCAN+rVV10": -0.51, "rev-vdW-DF2": -0.38, "optB88-vdW": -0.54, "HSE06-D3(BJ)": -0.55, "spread": "0.17 eV (33%)"}, "vibrations": "calculated", "log10_prefactor_per_second_at_400_C": 10.9, "notes_on_the_results": {"doubts": ["By r²SCAN+rVV10 at 400 °C its product mostly falls back, so its rate rests on the assumed further step, and would be higher if that is quicker."]}}, "log10_rate_of_the_fastest_reaction_per_site_per_second": {"r²SCAN+rVV10": [-9.9, -10.8, -11.3], "rev-vdW-DF2": [-11.1, -11.7, -12.1], "optB88-vdW": [-9.6, -10.6, -11.1], "HSE06-D3(BJ)": [-9.5, -10.5, -11.1], "spread": [1.6, 1.2, 1.0]}, "other_reactions": [{"equation": "Cl* + MoO₂Cl₂ → MoO₂Cl₃*, bound by one of its O in the place of that Cl", "r²SCAN+rVV10": {"reaction_energy_eV": -0.4}, "notes_on_the_results": {"doubts": ["At 400 °C its product mostly falls back."]}}, {"equation": "MoO₂Cl₂ → MoOCl* + O* + Cl*, in which further bonds part too, opening one of the face's Si–Si bonds, with one of its O inserted into a bond of the face", "doubts": ["Some of these results are doubtful; see the notes after them."], "r²SCAN+rVV10": {"reaction_energy_eV": 0.9}, "notes_on_the_results": {"doubts": ["At 400 °C its product mostly falls back.", "Its saddle is very loose, or another motion's.", "Bonds other than its own changed too, and the energies include that.", "A path with a saddle 0.81 eV lower was passed over, for its poorer product or its other stages."]}}]}, "HfO₂": {"cell": "1.19 nm², 105 atoms before the gas, 1×1 k-points and 540 eV", "doubts": ["Some of these results are doubtful; see the notes after them."], "whole_molecule": {"held_by": "2 bonds between its Mo and the face's O, 1 bond between its O and the face's Hf, 1 hydrogen bond between its Cl and the face's H and 1 hydrogen bond between its O and the face's H", "shortest_distances_Å": {"its Mo to the face's O": 2.07, "its O to the face's Hf": 2.21, "its Cl to the face's H": 2.14}, "its_most_stretched_bond": "Mo–Cl, by 9%", "bader_charge_of_the_bound_molecule_e": -0.22, "binding_energy_eV": {"r²SCAN+rVV10": -1.92, "rev-vdW-DF2": -1.5, "optB88-vdW": -1.7, "HSE06-D3(BJ)": -1.88, "ωB97M-V": -1.86, "spread": "0.42 eV (22%)"}, "vibrations": "calculated", "desorption": {"log10_prefactor_per_second_at_400_C": 18.1, "log10_rate_constant_per_second": {"r²SCAN+rVV10": [0.8, 4.7, 7.1], "rev-vdW-DF2": [4.8, 7.8, 9.7], "optB88-vdW": [3.0, 6.4, 8.5], "HSE06-D3(BJ)": [5.0, 7.4], "ωB97M-V": [1.4, 5.1, 7.5]}}}, "fastest_reaction_by_r²SCAN+rVV10_at_400_C": {"equation": "O–H* + MoO₂Cl₂ → O–MoO₂Cl* + HCl", "doubts": ["Some of these results are doubtful; see the notes after them."], "sort": "exchange of its Cl with the face's O–H", "lengths_at_its_top_Å": {"O–H, parting": 1.37, "H–Cl, forming": 1.44, "Mo–O, forming": 1.89}, "barrier_eV": {"r²SCAN+rVV10": 0.59, "rev-vdW-DF2": 0.48, "optB88-vdW": 0.54, "HSE06-D3(BJ)": 0.46, "ωB97M-V": 0.71, "spread": "0.25 eV (42%)"}, "reaction_energy_with_the_by_product_in_the_gas_eV": {"r²SCAN+rVV10": -1.02, "rev-vdW-DF2": -0.77, "optB88-vdW": -0.89, "HSE06-D3(BJ)": -1.1, "ωB97M-V": -1.01, "spread": "0.33 eV (32%)"}, "the_same_with_the_product_settled_to_a_lower_form_which_the_rates_do_not_use_eV": {"r²SCAN+rVV10": -1.22, "rev-vdW-DF2": -0.93, "optB88-vdW": -1.05, "HSE06-D3(BJ)": -1.31, "ωB97M-V": -1.21, "spread": "0.38 eV (31%)"}, "desorption_barrier_of_the_by_product_eV": {"r²SCAN+rVV10": 0.36, "rev-vdW-DF2": 0.33, "optB88-vdW": 0.36, "HSE06-D3(BJ)": 0.38, "ωB97M-V": 0.28, "spread": "0.10 eV (28%)"}, "vibrations": "calculated", "log10_prefactor_per_second_at_400_C": 12.4, "notes_on_the_results": {"doubts": ["An approximate top stands in for its transition state, so its rate is rough.", "Its top is a saddle that a separate search of ours found, and wasn't converged again here."]}}, "log10_rate_of_the_fastest_reaction_per_site_per_second": {"r²SCAN+rVV10": [4.2, 4.2, 4.1], "rev-vdW-DF2": [4.2, 4.2, 4.0], "optB88-vdW": [4.2, 4.2, 4.1], "HSE06-D3(BJ)": [4.2, 4.2, 4.1], "ωB97M-V": [4.2, 4.2, 4.1], "spread": [0.0, 0.0, 0.1]}, "other_reactions": [{"equation": "MoO₂Cl₂ → MoO₂Cl* + Cl*", "doubts": ["Some of these results are doubtful; see the notes after them."], "r²SCAN+rVV10": {"reaction_energy_eV": -1.87}, "notes_on_the_results": {"doubts": ["At 400 °C its product mostly falls back.", "One of its bonds parts where no saddle was located, so its saddle is that of another stage.", "Its saddle is very loose, or another motion's."]}}, {"equation": "O–H* + MoO₂Cl₂ → O–MoOCl₂(OH)*", "doubts": ["Some of these results are doubtful; see the notes after them."], "r²SCAN+rVV10": {"reaction_energy_eV": -1.96}, "notes_on_the_results": {"doubts": ["At 400 °C its product mostly falls back.", "Its reaction energy is that of a lower form of the product, to which no way was calculated."]}}], "notes_on_the_results": {"doubts": ["D3's coefficients for Mo switch near these structures, by a step of about 0.09 eV for each such atom, so HSE06-D3(BJ)'s values are less sure."]}}}, "inhibitor_on_the_clean_surfaces": {"Cl-terminated Si": {"cell": "1.18 nm², 80 atoms before the gas, 2×2 k-points and 510 eV", "whole_molecule": {"held_by": "no bond or hydrogen bond, going by distances", "shortest_distances_Å": {"its C to the face's Cl": 3.28}, "binding_energy_eV": {"r²SCAN+rVV10": -0.39, "rev-vdW-DF2": -0.35, "optB88-vdW": -0.5, "HSE06-D3(BJ)": -0.41, "spread": "0.15 eV (38%)"}, "vibrations": "calculated", "desorption": {"log10_rate_constant_per_second": {"r²SCAN+rVV10": ["at once", "at once", "at once"], "rev-vdW-DF2": ["at once", "at once", "at once"], "optB88-vdW": [12.6, "at once", "at once"], "HSE06-D3(BJ)": ["at once", "at once", "at once"]}}}, "fastest_reaction_by_r²SCAN+rVV10_at_400_C": {"equation": "Cl* + aniline → NHPh* + HCl", "doubts": ["Some of these results are doubtful; see the notes after them."], "sort": "condensation of its N–H with the face's Cl", "lengths_at_its_top_Å": {"Cl–Si, parting": 4.12, "H–N, parting": 1.8, "H–Cl, forming": 1.32, "N–Si, forming": 1.76}, "barrier_eV": {"r²SCAN+rVV10": 0.86, "rev-vdW-DF2": 0.84, "optB88-vdW": 0.84, "HSE06-D3(BJ)": 0.85, "spread": "0.02 eV (2%)"}, "top_eV": {"r²SCAN+rVV10": 0.46, "rev-vdW-DF2": 0.49, "optB88-vdW": 0.34, "HSE06-D3(BJ)": 0.43, "spread": "0.15 eV (33%)"}, "reaction_energy_with_the_by_product_in_the_gas_eV": {"r²SCAN+rVV10": 0.35, "rev-vdW-DF2": 0.34, "optB88-vdW": 0.25, "HSE06-D3(BJ)": 0.32, "spread": "0.10 eV (29%)"}, "desorption_barrier_of_the_by_product_eV": {"r²SCAN+rVV10": 0.24, "rev-vdW-DF2": 0.2, "optB88-vdW": 0.25, "HSE06-D3(BJ)": 0.24, "spread": "0.05 eV (21%)"}, "vibrations": "calculated", "log10_prefactor_per_second_at_400_C": 11.0, "notes_on_the_results": {"doubts": ["Its saddle is very loose, or another motion's."]}}, "log10_rate_of_the_fastest_reaction_per_site_per_second": {"r²SCAN+rVV10": [-4.5, -3.5, -2.8], "rev-vdW-DF2": [-4.7, -3.7, -3.0], "optB88-vdW": [-3.4, -2.6, -2.1], "HSE06-D3(BJ)": [-4.2, -3.3, -2.6], "spread": [1.1, 0.9]}, "other_reactions": [{"equation": "aniline → NHPh* + H*, by N–H scission, opening one of the face's Si–Si bonds", "doubts": ["Some of these results are doubtful; see the notes after them."], "r²SCAN+rVV10": {"reaction_energy_eV": 0.14}, "notes_on_the_results": {"doubts": ["At 400 °C its product mostly falls back.", "Its reaction energy is that of a lower form of the product, to which no way was calculated."]}}]}, "HfO₂": {"cell": "1.19 nm², 105 atoms before the gas, 1×1 k-points and 540 eV", "whole_molecule": {"held_by": "1 bond between its N and the face's Hf and 1 hydrogen bond between its H and the face's O", "shortest_distances_Å": {"its N to the face's Hf": 2.45, "its H to the face's O": 1.93}, "bader_charge_of_the_bound_molecule_e": 0.05, "binding_energy_eV": {"r²SCAN+rVV10": -1.4, "rev-vdW-DF2": -1.18, "optB88-vdW": -1.42, "HSE06-D3(BJ)": -1.54, "ωB97M-V": -1.5, "spread": "0.36 eV (26%)"}, "vibrations": "calculated", "desorption": {"log10_prefactor_per_second_at_400_C": 18.1, "log10_rate_constant_per_second": {"r²SCAN+rVV10": [6.0, 8.7, 10.4], "rev-vdW-DF2": [8.1, 10.3, 11.7], "optB88-vdW": [5.8, 8.6, 10.3], "HSE06-D3(BJ)": [4.7, 7.7, 9.6], "ωB97M-V": [5.1, 8.0, 9.8], "spread": [3.4, 2.6, 2.1]}}}, "fastest_reaction_by_r²SCAN+rVV10_at_400_C": {"equation": "OH* + aniline → NHPh* + H₂O", "sort": "condensation of its N–H with the face's O–H group", "lengths_at_its_top_Å": {"N–H, parting": 1.44, "H–O, forming": 1.11, "Hf–N, forming": 2.28}, "barrier_eV": {"r²SCAN+rVV10": 1.07, "rev-vdW-DF2": 1.0, "optB88-vdW": 1.08, "HSE06-D3(BJ)": 1.08, "ωB97M-V": 1.2, "spread": "0.20 eV (19%)"}, "top_eV": {"r²SCAN+rVV10": -0.33, "rev-vdW-DF2": -0.18, "optB88-vdW": -0.34, "HSE06-D3(BJ)": -0.45, "ωB97M-V": -0.29, "spread": "0.27 eV (82%)"}, "reaction_energy_with_the_by_product_in_the_gas_eV": {"r²SCAN+rVV10": 0.28, "rev-vdW-DF2": 0.39, "optB88-vdW": 0.29, "HSE06-D3(BJ)": 0.1, "ωB97M-V": 0.25, "spread": "0.29 eV (104%)"}, "desorption_barrier_of_the_by_product_eV": {"r²SCAN+rVV10": 0.63, "rev-vdW-DF2": 0.58, "optB88-vdW": 0.65, "HSE06-D3(BJ)": 0.58, "ωB97M-V": 0.6, "spread": "0.07 eV (11%)"}, "vibrations": "calculated", "log10_prefactor_per_second_at_400_C": 13.3}, "log10_rate_of_the_fastest_reaction_per_site_per_second": {"r²SCAN+rVV10": [2.0], "rev-vdW-DF2": [0.3, 1.0, 1.2], "optB88-vdW": [1.1, 1.8, 2.0], "HSE06-D3(BJ)": [2.4, 3.2, 2.9], "ωB97M-V": [1.2, 2.0]}, "other_reactions": [{"equation": "aniline → aniline*, which only swaps a proton with the face", "doubts": ["Some of these results are doubtful; see the notes after them."], "r²SCAN+rVV10": {"reaction_energy_eV": -1.37}, "notes_on_the_results": {"doubts": ["At 400 °C its product mostly falls back.", "Its saddle is very loose, or another motion's.", "Bonds other than its own changed too, and the energies include that.", "Its product is the whole molecule again, so its energy is no scission's, and its rate is only that of the swap."]}}]}}, "inhibitor_layers": {"Cl-terminated Si": {"form": "a layer of C₆H₆N from aniline, held by N–Si bonds, in place of some of the face's Cl (aniline + Cl* → C₆H₆N* + HCl)", "molecules_in_the_cell": 4, "molecules_per_nm2": 3.4, "height_Å": 4.4, "bonds_to_the_face": {"N–Si": {"for_each_molecule": 1.0, "mean_Å": 1.73}}, "share_of_the_face_hidden_from_above": 0.78, "widest_opening_from_above_Å": 2.1, "widest_opening_with_one_missing_Å": 4.1, "energy_of_adding_the_first_eV": {"r²SCAN+rVV10": 0.35, "rev-vdW-DF2": 0.34, "optB88-vdW": 0.25, "HSE06-D3(BJ)": 0.32, "spread": "0.10 eV (29%)"}, "notes_on_the_results": {"doubts": ["By r²SCAN+rVV10 this form wouldn't be taken up in 100 s at 100 Pa and then stay for a second, between 100 and 300 °C, so the layer may not form."]}}, "HfO₂": {"form": "a layer of C₆H₆N from aniline, held by N–Hf bonds, in place of some of the face's OH (aniline + OH* → C₆H₆N* + H₂O)", "molecules_in_the_cell": 5, "molecules_per_nm2": 4.2, "height_Å": 4.2, "bonds_to_the_face": {"N–Hf": {"for_each_molecule": 1.6, "mean_Å": 2.26}}, "share_of_the_face_hidden_from_above": 0.95, "widest_opening_from_above_Å": 1.2, "widest_opening_with_one_missing_Å": 2.3, "face's_protons_left_in_the_cell": {"O–H": 3}, "energy_of_adding_the_first_eV": {"r²SCAN+rVV10": 0.23, "rev-vdW-DF2": 0.34, "optB88-vdW": 0.24, "HSE06-D3(BJ)": 0.04, "ωB97M-V": 0.19, "spread": "0.30 eV (130%)"}, "loss_by_heat": {"equation": "C₆H₆N* + H* → aniline", "doubts": ["Some of these results are doubtful; see the notes after them."], "top_eV": {"r²SCAN+rVV10": 0.67, "rev-vdW-DF2": 0.63, "optB88-vdW": 0.62, "HSE06-D3(BJ)": 0.66, "ωB97M-V": 0.67, "spread": "0.05 eV (7%)"}, "reaction_energy_with_the_by_product_in_the_gas_eV": {"r²SCAN+rVV10": 1.11, "rev-vdW-DF2": 0.84, "optB88-vdW": 1.06, "HSE06-D3(BJ)": 1.26, "ωB97M-V": 1.13, "spread": "0.42 eV (38%)"}, "vibrations": "calculated and estimated", "log10_rate_per_molecule_per_second": {"r²SCAN+rVV10": [4.8, 7.6, 9.0], "rev-vdW-DF2": [6.7, 8.4, 9.4], "optB88-vdW": [4.2, 7.2, 9.0], "HSE06-D3(BJ)": [3.6, 6.8, 8.6], "ωB97M-V": [3.7, 6.9, 8.7], "spread": [3.1, 1.6, 0.8]}, "notes_on_the_results": {"doubts": ["A stretch of its way has no located saddle, and a higher one may lie there.", "Its top has no imaginary vibration among the atoms that were moved, so it's very flat, or needs more of the face to move.", "The layer is crowded, in that its weakest molecule gains 0.5 eV less than a lone one in r²SCAN+rVV10. Any one molecule's loss can relieve that, so a fast loss may only thin the layer."]}}, "loss_by_H₂": {"equation": "C₆H₆N* + H₂ → aniline + H*", "doubts": ["Some of these results are doubtful; see the notes after them."], "top_eV": {"r²SCAN+rVV10": 0.98, "rev-vdW-DF2": 1.0, "optB88-vdW": 1.02, "HSE06-D3(BJ)": 0.96, "ωB97M-V": 1.02, "spread": "0.06 eV (6%)"}, "reaction_energy_with_the_by_product_in_the_gas_eV": {"r²SCAN+rVV10": 1.56, "rev-vdW-DF2": 1.39, "optB88-vdW": 1.67, "HSE06-D3(BJ)": 1.59, "ωB97M-V": 1.56, "spread": "0.28 eV (18%)"}, "vibrations": "calculated", "log10_rate_per_molecule_per_second": {"r²SCAN+rVV10": [-6.9, -4.4, -3.0], "rev-vdW-DF2": [-6.7, -4.5, -3.0], "optB88-vdW": [-7.7, -4.7, -3.2], "HSE06-D3(BJ)": [-6.9, -4.2, -2.8], "ωB97M-V": [-7.1, -4.7, -3.2], "spread": [1.0, 0.5, 0.4]}, "notes_on_the_results": {"doubts": ["A path with a saddle 0.15 eV lower was passed over, for its poorer product or its other stages.", "The layer is crowded, in that its weakest molecule gains 0.5 eV less than a lone one in r²SCAN+rVV10. Any one molecule's loss can relieve that, so a fast loss may only thin the layer."]}}, "notes_on_the_results": {"doubts": ["At 200 °C, with the inhibitor at 100 Pa and what it gives off at 0.1 Pa, this layer's free energy is about 1.2 eV a cell above that of the clean face, by r²SCAN+rVV10 and a lone molecule's thermal terms. So it would fill only with more of the inhibitor, or less of that gas."]}}}, "precursor_on_a_full_layer": {"Cl-terminated Si": "It wasn't calculated, since this layer isn't shown to stay at any of these temperatures, by any of the methods.", "HfO₂": {"note": "These take the layer as given, though r²SCAN+rVV10 doesn't show it to stay at 250 or 400 or 550 °C.", "cell": "1.19 nm², with 160 atoms in the slab and its layer, 1×1 k-points and a cutoff of 540 eV", "doubts": ["Some of these results are doubtful; see the notes after them."], "not_searched": ["The clean face's reaction O–H* + MoO₂Cl₂ → O–MoOCl₂(OH)* wasn't searched here."], "whole_molecule": {"held_by": "hydrogen bonding of its O to an inhibitor's H", "shortest_distances_Å": {"its O to an inhibitor's H": 2.2}, "height_of_its_Mo_above_the_undisturbed_layer's_highest_heavy_atom_Å": -0.7, "bader_charge_of_the_bound_molecule_e": -0.09, "binding_energy_eV": {"r²SCAN+rVV10": -0.51, "rev-vdW-DF2": -0.35, "optB88-vdW": -0.58, "HSE06-D3(BJ)": -0.58, "spread": "0.23 eV (45%)"}, "vibrations": "estimated", "desorption": {"log10_rate_constant_per_second": {"r²SCAN+rVV10": [12.8, "at once", "at once"], "rev-vdW-DF2": ["at once", "at once", "at once"], "optB88-vdW": [12.2, "at once", "at once"], "HSE06-D3(BJ)": [12.2, "at once", "at once"]}}}, "fastest_reaction_by_r²SCAN+rVV10_at_400_C": {"doubts": ["Some of these results are doubtful; see the notes after them."], "sort": "exchange of its Cl with the face's O–H", "lengths_at_its_top_Å": {"O–H, parting": 1.41, "H–Cl, forming": 1.42, "Mo–O, forming": 1.82}, "barrier_eV": {"r²SCAN+rVV10": 0.57, "rev-vdW-DF2": 0.69, "optB88-vdW": 0.66, "HSE06-D3(BJ)": 0.83, "spread": "0.26 eV (46%)"}, "top_eV": {"r²SCAN+rVV10": 0.05, "rev-vdW-DF2": 0.34, "optB88-vdW": 0.08, "HSE06-D3(BJ)": 0.24, "spread": "0.29 eV"}, "reaction_energy_with_the_by_product_in_the_gas_eV": {"r²SCAN+rVV10": 0.06, "rev-vdW-DF2": 0.25, "optB88-vdW": 0.05, "HSE06-D3(BJ)": 0.14, "spread": "0.20 eV"}, "vibrations": "calculated and from the clean face and estimated", "log10_prefactor_per_second_at_400_C": 10.7, "notes_on_the_results": {"doubts": ["Its saddle wasn't followed down to the reactants and the products.", "In the learned potential its products didn't keep the equation's bonds while they lay together on the surface, so only their energy apart is given.", "Other bonds changed too, or an inhibitor was pushed up, and the energies include that."]}}, "log10_rate_of_the_fastest_reaction_per_site_per_second": {"r²SCAN+rVV10": [-2.1, -2.1, -2.0], "rev-vdW-DF2": [-4.9, -4.2, -3.8], "optB88-vdW": [-2.4, -2.3, -2.2], "HSE06-D3(BJ)": [-4.0, -3.5, -3.2], "spread": [2.8, 2.1, 1.8]}, "other_reactions": [{"doubts": ["Some of these results are doubtful; see the notes after them."], "notes_on_the_results": {"doubts": ["At 400 °C its product mostly falls back.", "Its saddle wasn't followed down to the reactants and the products."]}}, {"doubts": ["Some of these results are doubtful; see the notes after them."], "r²SCAN+rVV10": {"top_eV": 0.21, "reaction_energy_with_the_by_product_in_the_gas_eV": -0.16}, "notes_on_the_results": {"doubts": ["Its saddle wasn't followed down to the reactants and the products.", "Its saddle is so flat that the precursor's and the reacting atoms' vibrations show no unstable mode, so it may be only a shoulder.", "Other bonds changed too, or an inhibitor was pushed up, and the energies include that."]}}], "notes_on_the_results": {"doubts": ["D3's coefficients for Mo switch near these structures, by a step of about 0.15 eV for each such atom, so HSE06-D3(BJ)'s values are less sure."]}}}, "precursor_on_a_layer_with_one_molecule_missing": {"Cl-terminated Si": "It wasn't calculated, since this layer isn't shown to stay at any of these temperatures, by any of the methods.", "HfO₂": {"note": "These take the layer as given, though r²SCAN+rVV10 doesn't show it to stay at 250 or 400 or 550 °C.", "cell": "1.19 nm², with 149 atoms in the slab and its layer, 1×1 k-points and a cutoff of 540 eV", "doubts": ["Some of these results are doubtful; see the notes after them."], "not_searched": ["The clean face's reaction O–H* + MoO₂Cl₂ → O–MoOCl₂(OH)* wasn't searched here.", "The products of scission of its Mo–Cl bond were only the bound precursor, with a bridging ligand."], "whole_molecule": {"held_by": "bonding of its Mo to the face's O, bonding of its O to the face's Hf and bonding of its Cl to the face's Hf", "shortest_distances_Å": {"its Mo to the face's O": 2.04, "its O to the face's Hf": 2.38}, "height_of_its_Mo_above_the_undisturbed_layer's_highest_heavy_atom_Å": -4.0, "bader_charge_of_the_bound_molecule_e": -0.22, "binding_energy_eV": {"r²SCAN+rVV10": -1.29, "rev-vdW-DF2": -0.87, "optB88-vdW": -1.14, "HSE06-D3(BJ)": -1.29, "spread": "0.42 eV (33%)"}, "vibrations": "estimated", "desorption": {"log10_prefactor_per_second_at_400_C": 18.3, "log10_rate_constant_per_second": {"r²SCAN+rVV10": [6.0, 8.7, 10.5], "rev-vdW-DF2": [10.0, 11.9, 13.0], "optB88-vdW": [7.4, 9.8, 11.4], "HSE06-D3(BJ)": [6.0, 8.8, 10.5], "spread": [4.0, 3.2, 2.5]}}}, "fastest_reaction_by_r²SCAN+rVV10_at_400_C": {"doubts": ["Some of these results are doubtful; see the notes after them."], "sort": "exchange of its Cl with the face's O–H", "lengths_at_its_top_Å": {"O–H, parting": 1.4, "H–Cl, forming": 1.44, "Mo–O, forming": 1.89}, "barrier_eV": {"r²SCAN+rVV10": 1.26, "rev-vdW-DF2": 1.03, "optB88-vdW": 1.05, "HSE06-D3(BJ)": 1.28, "spread": "0.25 eV (20%)"}, "top_eV": {"r²SCAN+rVV10": -0.03, "rev-vdW-DF2": 0.16, "optB88-vdW": -0.09, "HSE06-D3(BJ)": -0.01, "spread": "0.25 eV"}, "reaction_energy_with_the_by_product_in_the_gas_eV": {"r²SCAN+rVV10": -0.41, "rev-vdW-DF2": -0.22, "optB88-vdW": -0.4, "HSE06-D3(BJ)": -0.64, "spread": "0.42 eV (102%)"}, "vibrations": "calculated and from the clean face and estimated", "log10_prefactor_per_second_at_400_C": 13.2, "notes_on_the_results": {"doubts": ["Its own way in had a hump, which isn't counted, since in the learned potential another pose gets to the face more easily. No path between the two was searched.", "In DFT its products didn't keep the equation's bonds while they lay together on the surface, so only their energy apart is given.", "Other bonds changed too, or an inhibitor was pushed up, and the energies include that."]}}, "log10_rate_of_the_fastest_reaction_per_site_per_second": {"r²SCAN+rVV10": [-0.7, -0.8, -0.9], "rev-vdW-DF2": [-2.5, -2.2, -2.0], "optB88-vdW": [-0.1, -0.3, -0.5], "HSE06-D3(BJ)": [-0.9, -1.0, -1.0], "spread": [2.4, 1.5]}, "notes_on_the_results": {"doubts": ["Other bonds changed too, or an inhibitor was pushed up, and the energies include that.", "D3's coefficients for Mo switch near these structures, by a step of about 0.14 eV for each such atom, so HSE06-D3(BJ)'s values are less sure."]}}}, "comparison": {"about": "These are calculated steps on ideal slabs, and no forecast of whether or where a film grows, even where the methods agree. A rule that we built on such steps called 22 of 50 published cases of selective deposition rightly (44%), where always saying “no selectivity” gets 25. What follows comes from the same states as the rates above. The precursor's uptake is how often an empty site gains it for at least a second. Where the bound molecule stays that long, every collision is assumed to count, less any that a calculated saddle before that state turns back. Otherwise it's the collisions times the chance of its likeliest reaction that leaves its central atom there. It has a range where a product can fall back or carry that atom off, or where the whole molecule, if it ignored its neighbours, would fill most sites but leaves within a second, as the further step that uses that state up takes a second or no time. Where r²SCAN+rVV10 has a by-product leave within that second, its calculated exit is the further step, and gives no range. By our own criterion the inhibitor stays where a lone molecule takes the layer's form within 100 s at 100 Pa, and then can't return to the gas within a second. A form that loses an H to a metal, or an acidic one to a bare metallic nitride's N or a metal's adsorbed O (whose hop to the metal is assumed), stays instead unless it's over 0.2 eV uphill in free energy, with that H adsorbed or gone as H₂ at 0.1 Pa, and always where we lack the H's energy. The layer is then taken to be complete, unless heat removes one of its molecules, or takes one over the top of a scission on a metal (other than a β hydrogen's), within a second, which may only thin it, and the precursor then has no rate. Nor has it where a form that wouldn't last crosses such a top, or loses one of two fragments other than H, sooner than it returns to the gas. Otherwise, where no form stays the surface is taken to be clean, though a few molecules may still break there, and where only another form does, whose layer wasn't calculated, the precursor has no rate. A layer is full by our own cut-off on what a further molecule gains, and a missing molecule's site is as it was before the inhibitor came. Further bonds, cross-links and reactions of a molecule's leftover ligands are left out, and only a few sorts of loss were searched. A form that has given off a by-product is assumed not to return, though on a hydroxylated oxide it might, by taking a neighbouring OH's proton.", "the_inhibitor's_fate": {"Cl-terminated Si": {"r²SCAN+rVV10": ["reacts too slowly to stay", "reacts too slowly to stay", "reacts too slowly to stay"], "rev-vdW-DF2": ["reacts too slowly to stay", "reacts too slowly to stay", "reacts too slowly to stay"], "optB88-vdW": ["reacts too slowly to stay", "reacts too slowly to stay", "reacts too slowly to stay"], "HSE06-D3(BJ)": ["reacts too slowly to stay", "reacts too slowly to stay", "reacts too slowly to stay"]}, "HfO₂": {"r²SCAN+rVV10": ["thins or decomposes", "thins or decomposes", "thins or decomposes"], "rev-vdW-DF2": ["thins or decomposes", "thins or decomposes", "thins or decomposes"], "optB88-vdW": ["thins or decomposes", "thins or decomposes", "thins or decomposes"], "HSE06-D3(BJ)": ["thins or decomposes", "thins or decomposes", "thins or decomposes"], "ωB97M-V": ["thins or decomposes", "thins or decomposes", "thins or decomposes"]}}, "log10_of_the_precursor's_uptake_on_Cl-terminated Si_over_that_on_HfO₂": {"without the inhibitor": {"r²SCAN+rVV10": ["-14.1 to -7.6", "-14.9 to -7.1", "-15.4 to -6.7"], "rev-vdW-DF2": ["-15.3 to -8.4", "-15.9 to -7.6", "-16.1 to -7.0"], "optB88-vdW": ["-13.8 to -7.0", "-14.7 to -6.6", "-15.2 to -6.3"], "HSE06-D3(BJ)": ["-13.7 to -7.4", "-14.6 to -6.9", "-15.2 to -6.6"], "spread": [1.6, 0.9]}}, "at_400_C": {"the inhibitor": "By r²SCAN+rVV10, on Cl-terminated Si the inhibitor reacts too slowly to stay, and on HfO₂ it thins or decomposes. On Cl-terminated Si the inhibitor would react in about 10^3.5 s, so a longer dose or a slightly lower barrier would leave some of it. On HfO₂ heat removes a better-held molecule of the layer in very roughly 10^-8 s (C₆H₆N* + H* → aniline, +1.1 eV). What that leaves can differ from the calculated gap.", "without the inhibitor": "By r²SCAN+rVV10, on Cl-terminated Si the precursor is taken up by reacting (MoO₂Cl₂ → MoO₂Cl₂(Cl)*, with what it took from the face in brackets), at under 10^-10 s⁻¹, or at about 10^-3 s⁻¹ if that product, which can fall back, is used up at once. On HfO₂ the precursor is taken up by reacting (O–H* + MoO₂Cl₂ → O–MoO₂Cl* + HCl), at very roughly 10^4 s⁻¹. On HfO₂ the top is approximate, so the rate is rough. Its calculated uptake is at least tenfold faster on HfO₂ by all 4 methods."}}}